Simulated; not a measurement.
{"formula": "La2Rh4IrB4", "space_group": "Fmmm", "property": "relaxed structure and formation energy", "method": {"name": "r²SCAN", "program": "dft", "known_error": "On alloys and other crystals with few anions or none in our tests, it missed measured formation enthalpies by 0.05 eV per atom and volumes by 1.5% on average. Its competing phases and elements may have used any of our builds. Put on one zero, their energies agreed within 0.13 meV per atom in nine of ten, but about one magnetic run in fifty ended in another state."}, "notes": ["A learned potential took the relaxation's first steps, and DFT finished it. No distortion of lower symmetry was looked for, except any that an order of spins or orbitals brings, so the crystal may be unstable against one.", "The values with spin–orbit coupling rest on a further run, with no atom moved. All the others leave it out.", "The hull is built from a list of measured and predicted phases of these elements, in the same method. Most of those were relaxed by a learned potential and then loosely by DFT, which in a few left the potential's cell as it was.", "In our tests the cohesive energies of 22 transition metals missed by 0.4 eV per atom on average, and a compound carries its elements' errors in proportion.", "The states at the Fermi level are averaged over about 0.1 eV.", "A label such as Rh1 counts that element's sites, in the structure's order.", "The formation energy is relative to double hcp La, fcc Rh, fcc Ir and α-rhombohedral B.", "Our list of phases has no other structure of this formula, so none was compared."], "structure": {"cell": {"a": 5.524, "b": 10.036, "c": 11.33}, "sites": [["La", "8i", 0, 0, 0.3569], ["Rh", "8e", 0.25, 0.25, 0], ["Rh", "8f", 0.25, 0.25, 0.25], ["Ir", "4a", 0, 0, 0], ["B", "16m", 0, 0.1617, 0.1294]], "relaxed_in": "r²SCAN", "before_relaxation": {"source": "a calculated one from the Open Quantum Materials Database", "space_group": "Fmmm", "cell": {"a": 5.545, "b": 10.064, "c": 11.388}, "sites": [["La", "8i", 0, 0, 0.3568], ["Rh", "8e", 0.25, 0.25, 0], ["Rh", "8f", 0.25, 0.25, 0.25], ["Ir", "4a", 0, 0, 0], ["B", "16m", 0, 0.1604, 0.13]]}}, "values": {"formation_energy_eV_per_atom": -0.781, "energy_above_hull_meV_per_atom": 0, "cohesive_energy_eV_per_atom": 6.37, "band_gap_eV": 0.0, "states_at_fermi_level_per_eV_per_atom": 0.34, "unenhanced_sommerfeld_coefficient_mJ_per_K2_per_mol_of_atoms": 0.79, "density_g_per_cm3": 9.78, "volume_Å3_per_atom": 14.27, "magnetic_order": "none", "formation_energy_with_spin_orbit_eV_per_atom": -0.778, "band_gap_with_spin_orbit_eV": 0.0, "states_at_fermi_level_with_spin_orbit_per_eV_per_atom": 0.34, "dimensions_of_bonding": 3, "is_polar": false, "nearest_neighbours_Å": {"Rh–B": 2.13, "Ir–B": 2.19, "La–B": 3.05}, "neighbours": {"La": "8 B (2 at 3.05, 4 at 3.21 and 2 at 3.40 Å), 8 Rh (4 at 3.11 and 4 at 3.29 Å), 2 Ir at 3.20 Å and 3 La (1 at 3.24 and 2 at 3.67 Å)", "Rh1": "4 B at 2.20 Å, 4 Rh (2 at 2.76 and 2 at 2.83 Å), 2 Ir at 2.86 Å and 4 La at 3.29 Å", "Rh2": "4 B at 2.13 Å, 4 Rh (2 at 2.76 and 2 at 2.83 Å) and 4 La at 3.11 Å", "Ir": "4 B at 2.19 Å, 4 Rh at 2.86 Å and 4 La at 3.20 Å", "B": "4 Rh (2 at 2.13 and 2 at 2.20 Å), 1 Ir at 2.19 Å and 3 La (1 at 3.05 and 2 at 3.21 Å)"}, "lowest_mixture_of_other_formulas": [{"formula": "La2Rh5B4", "space_group": "Fmmm", "share_of_atoms": 0.667, "formation_energy_eV_per_atom": -0.762, "structure_is_from": "the Materials Project"}, {"formula": "La2Rh2Ir3B4", "space_group": "Fmmm", "share_of_atoms": 0.333, "formation_energy_eV_per_atom": -0.816, "structure_is_from": "OQMD"}], "energy_above_that_mixture_meV_per_atom": -1}, "notes_on_the_results": {"notes": ["No lower state came from starting with parallel spins."]}, "run_times": {"relaxation_and_ground_state": ["The learned potential PET-MAD, first guess at the structure, which DFT may not use (11 atoms): 15 s on 4 vCPUs (AMD EPYC).", "r²SCAN single point, 4 runs (11 atoms): from 10 s (240 k-points, light settings) to 25 s (240 k-points, spin-polarised, light settings) on 4 vCPUs (AMD EPYC), summing to 63 s.", "r²SCAN single point (11 atoms, 640 k-points): 8 s on 16 vCPUs (AMD EPYC).", "r²SCAN relaxation (11 atoms, 256 k-points, 6 steps): 7 s on 16 vCPUs (AMD EPYC).", "r²SCAN single point with band energies (11 atoms, 7×7×7 k-mesh, bands at 258 k-points): 13 s on 16 vCPUs (AMD EPYC).", "r²SCAN single point with density of states (11 atoms, 162 k-points, 1,296-point k-mesh for the density of states): 10 s on 16 vCPUs (AMD EPYC).", "r²SCAN+SOC single point with density of states (11 atoms, 162 k-points, 1,296-point k-mesh for the density of states): 31 s on 16 vCPUs (AMD EPYC).", "Together these used 24 vCPU-minutes."]}}